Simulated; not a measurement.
{"formula": "MnNi6Zn3", "space_group": "P2_1/m", "property": "magnetic ground state among collinear orders", "method": {"name": "r²SCAN", "program": "dft", "known_error": "On metals of V to Ni other than oxides and halides in our tests, it told rightly whether a magnet has a net moment or is an antiferromagnet in 82 of 96, made strong magnets' net moments 14% too large on average, and gave moments to 13 of 22 that have no magnetic order. Its competing phases and elements may have used any of our builds. Put on one zero, their energies agreed within 0.13 meV per atom in nine of ten, but about one magnetic run in fifty ended in another state."}, "notes": ["The moments are spins alone, and a site's is that within a sphere whose radius is about 0.4 of its atom's shortest bond.", "A label such as Ni1 counts that element's sites, in the structure's order.", "Moments that are too large can reverse the polarisation's sign, as they do in iron.", "In our tests r²SCAN made most magnetic metals' net moments too large, a few by over half. A weak moment can be several times too large, and even a large one may not be real."], "caution": "Some of these results are doubtful; see the notes after them.", "structure": {"cell": {"a": 7.647, "b": 3.7, "c": 8.127, "beta": 94.69}, "sites": [["Mn", "2e", 0.054, 0.25, 0.3918], ["Ni", "2e", 0.1484, 0.25, 0.7045], ["Ni", "2e", 0.3545, 0.25, 0.3012], ["Ni", "2e", 0.5492, 0.25, 0.8978], ["Ni", "2e", 0.7485, 0.25, 0.5], ["Ni", "2e", 0.8494, 0.25, 0.7957], ["Ni", "2e", 0.9507, 0.25, 0.0931], ["Zn", "2e", 0.2495, 0.25, 0.0099], ["Zn", "2e", 0.4474, 0.25, 0.6009], ["Zn", "2e", 0.6532, 0.25, 0.1961]], "relaxed_in": "r²SCAN", "starting_structure": "a calculated one from the Alexandria database"}, "values": {"magnetic_order": "ferromagnetic", "kind_of_order_is_decided_in_this_method": false, "net_moment_μB_per_formula_unit": 5.71, "magnetisation_T": 0.58, "site_moments_μB": {"Mn": 3.61, "Ni1": 0.41, "Ni2": 0.29, "Ni3": 0.12, "Ni4": 0.43, "Ni5": 0.7, "Ni6": 0.43}, "spin_polarisation_at_fermi_level_percent": -30, "list_of_orders": [{"order": "parallel spins", "energy_meV_per_magnetic_atom": 0}, {"order": "spins opposed in none of the Mn–Mn pairs at 2.73 Å, none at 6.62 Å and half at 7.14 Å", "energy_meV_per_magnetic_atom": 2.6}, {"order": "spins opposed in none of the Mn–Mn pairs at 2.73 Å, none at 6.62 Å and all at 7.14 Å", "energy_meV_per_magnetic_atom": 4.2}, {"order": "spins opposed in all of the Mn–Mn pairs at 2.73 Å, none at 6.62 Å and all at 7.14 Å", "energy_meV_per_magnetic_atom": 14.8}]}, "ground_state": {"method": "r²SCAN", "program": "dft", "energy_above_hull_meV_per_atom": 46}, "notes_on_the_results": {"notes": ["By their coarse meshes of k-points, the list's energies can be several meV off.", "The polarisation is averaged over about 0.1 eV, and is negative since it favours the minority spin.", "The crystal's relaxation moved far from the starting structure.", "The magnetic order is undecided, since the lowest states are too close to rank with confidence. One of them has opposed spins and no net moment, and the values are for another.", "This is the lowest state found from 16 collinear starts. The list's distances and energies, per magnetic atom, are from rougher runs with fewer k-points, on the structure relaxed from parallel spins. With the two compared states relaxed and with the full k-points, the best other state of short period (spins opposed in none of the pairs at 2.73 Å, none at 6.62 Å and all at 7.14 Å) lies 3.6 meV per magnetic atom higher. An order that turns over less often, as with two layers up and two down, or unevenly, as with one spin in four, lies closer to parallel spins, at +2.3 meV per magnetic atom with the full k-points, but isn't counted as the best other state. The list leaves out further states, from +19.3 up. The atoms that count as magnetic here are all of the Mn and 1/6 of the Ni."]}}